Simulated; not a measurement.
{"reaction": "SnMeF3 → SnF3 + Me", "what": "Loss of Me from trifluoro(methyl)tin as a radical, in the gas", "ligands": {"Me": "methyl"}, "about": "Each species is calculated as one uncharged molecule in vacuum, in its lowest form found, whatever its form in a real solid, liquid or vapour. Molecules are chosen to fill series, and some have never been made.", "series": ["Loss of Me from MMeF3 as a radical, in the gas", "Loss of X from SnF3X as a radical, in the gas", "Loss of Me from SnMeZ3 as a radical, in the gas", "Loss of Me from SnMeₙF₄₋ₙ as a radical, in the gas"], "method": {"program": "The DFT code, in Gaussian basis sets, with all electrons and scalar relativity (X2C).", "structures": "Shapes, conformers and spins were searched with the learned potential OrbMol-v2. The lowest few of each spin were then relaxed in PBE0-D3(BJ), which also gave the harmonic vibrations. That used x2c-TZVPPall on C and H, and the energies' basis on other atoms.", "energies": "Single points on those structures, each with a search for lower electronic states, in x2c-TZVPPall (quadruple zeta from K on) with added diffuse functions, and with no counterpoise correction. Open shells are unrestricted, and so is a singlet where that lowers it. Each species has the spin that is lowest in ωB97M-V, which is the main method. ωB97M(2) is a double hybrid.", "CCSD(T)": "On restricted Hartree–Fock orbitals, in x2c-TZVPPall, plus MP2's change on going to x2c-QZVPPall with added diffuse functions. Hf to Hg instead have cc-pwCVTZ-PP and cc-pwCVQZ-PP, with core potentials. The valence is correlated, with any shells just under it, and the rest is frozen. It isn't extrapolated to a complete basis.", "thermal_terms": "An ideal gas at 1 bar, of rigid rotors with PBE0-D3(BJ)'s unscaled harmonic vibrations. The entropy of modes under about 100 cm⁻¹ is damped by Grimme's formula. Only one conformer counts, so entropies and free energies of floppy molecules are rough. All the methods share these terms, and the spin–orbit shift.", "charges_and_bond_orders": "Intrinsic charges and spin populations come from the DFT code's own form of intrinsic atomic orbitals, and bond orders are Wiberg–Mayer indices in similar orbitals.", "spin_orbit_coupling": "Its shift is that of self-consistent two-component PBE0, in a triple-zeta basis with spin–orbit core potentials on heavy atoms. A light degenerate radical has its first-order lowering instead, and a free F, Cl or Br atom has its hydride's shift plus that lowering (an atom's from the DFT code's built-in PBE atom)."}, "check_against_measurements": "On 36 measured main-group bond enthalpies (nearly all to H, halogens or alkyls, and none of them to Ga or In), ωB97M-V is off by a mean of 10 kJ/mol (3.1%), and passes the marks that were set beforehand. Its changes between like molecules are 18% off, and 40 of the 40 clear ones have the right sign. The other methods' mean errors are PBE0-D3(BJ) 4.7% on 39, r²SCAN-D4 5.4% on 39, ωB97M(2) 3.3%, CCSD(T) 3.3% on 38. Cases that the two ωB97M functionals were probably fitted to don't count for those.", "check_of_the_search": "Of 139 random reactions that were searched again, with 2.5 times the effort and other random starts, 0 of 263 species and 2 of 32 saddles came out over 4 kJ/mol lower. The largest fall in a barrier was 41 kJ/mol (13%). The reaction enthalpies moved by a mean of 0.1 kJ/mol (0.04%). That leaves out 1 whose repeat hadn't ended.", "products_less_reactants": {"enthalpy_at_298_K_kJ_per_mol": {"ωB97M-V": 300.0, "PBE0-D3(BJ)": 291.3, "r²SCAN-D4": 271.4, "ωB97M(2)": 304.8, "CCSD(T)": 306.4}, "agreement": "The 5 values agree on its sign. They span 35 kJ/mol, or 12% of ωB97M-V's.", "its_parts_kJ_per_mol": {"ωB97M-V electronic energy": 314.5, "spin–orbit shift": 0.1, "PBE0-D3(BJ) zero-point energy": -18.5, "heating to 298 K": 3.9}, "PBE0-D3(BJ)_entropy_at_298_K_J_per_mol_K": 152, "ωB97M-V_Gibbs_energy_at_1_bar_kJ_per_mol": {"298 K": 255, "500 K": 222, "700 K": 190}, "D3(BJ)_dispersion's_part_of_PBE0's_value_kJ_per_mol": 5.2}, "the_broken_bond_in_PBE0-D3(BJ)": {"ligand": "Me", "distances_Å": {"Sn–C": 2.104}, "bond_order": 0.89, "relaxed_force_constant_N_per_m": 232, "ligand's_intrinsic_charge_e": -0.2, "ligand's_Bader_charge_e": -0.21, "electronic_energy_to_part_the_unrelaxed_fragments_kJ_per_mol": 331, "their_relaxation_afterwards_kJ_per_mol": {"the rest": -1, "the ligand": -25}}, "ceilings_on_the_rate": {"method": "A rough ceiling, as no path was searched: the equilibrium constant, times the rate at which the two products would rejoin if every collision of hard spheres 5 Å across did so, and at most kT/h. A barrier to rejoining, a change of spin or the need to line up makes the real rate lower, perhaps by powers of ten. It's the forward rate alone, in the high-pressure limit, so a small molecule at a reactor's pressure can be far slower, and a surface far faster. The rates aren't checked against measurements, and an error of 10 kJ/mol changes one 8-fold at 300 °C. The methods share their entropies, whose error can be tenfold too, and isn't in the spread.", "200 °C": {"log10_of_the_rate_per_s": {"ωB97M-V": -15.0, "PBE0-D3(BJ)": -14.0, "r²SCAN-D4": -11.8, "ωB97M(2)": -15.5, "CCSD(T)": -15.7}, "spread_across_methods_in_powers_of_ten": 3.9, "in_ωB97M-V": {"set_by": "the products' parting", "ΔH_kJ_per_mol": 300, "log10_of_the_prefactor_of_exp(−ΔH/RT)_per_s": 18.1}}, "300 °C": {"log10_of_the_rate_per_s": {"ωB97M-V": -9.2, "PBE0-D3(BJ)": -8.4, "r²SCAN-D4": -6.6, "ωB97M(2)": -9.6, "CCSD(T)": -9.8}, "spread_across_methods_in_powers_of_ten": 3.2, "in_ωB97M-V": {"set_by": "the products' parting", "ΔH_kJ_per_mol": 299, "log10_of_the_prefactor_of_exp(−ΔH/RT)_per_s": 18.1}}, "400 °C": {"log10_of_the_rate_per_s": {"ωB97M-V": -5.1, "PBE0-D3(BJ)": -4.5, "r²SCAN-D4": -2.9, "ωB97M(2)": -5.5, "CCSD(T)": -5.6}, "spread_across_methods_in_powers_of_ten": 2.7, "in_ωB97M-V": {"set_by": "the products' parting", "ΔH_kJ_per_mol": 299, "log10_of_the_prefactor_of_exp(−ΔH/RT)_per_s": 18.0}}}, "species": [{"species": "SnMeF3", "name": "trifluoro(methyl)tin", "formula": "CH3F3Sn", "spin": "singlet", "starts_relaxed": {"by the learned potential": 16, "by DFT, until clearly higher": 3}, "in_PBE0-D3(BJ)": {"bonds_to_the_centre": [{"ligand": "Me", "count": 1, "distances_Å": {"Sn–C": 2.104}, "bond_order": 0.89, "relaxed_force_constant_N_per_m": 232, "ligand's_intrinsic_charge_e": -0.2}, {"ligand": "F", "count": 3, "distances_Å": {"Sn–F": 1.9}, "bond_order": 0.62, "relaxed_force_constant_N_per_m": 399, "ligand's_intrinsic_charge_e": -0.59}], "angles_degrees": {"C–Sn–F": [114], "F–Sn–F": [104]}, "centre's_charge_e": {"intrinsic": 1.97, "Bader": 2.37}, "dipole_moment_D": 4.67, "highest_filled_level_eV": -10.2, "orbital_gap_eV": 8.26, "zero_point_energy_kJ_per_mol": 110.7, "entropy_at_298_K_J_per_mol_K": 358, "strongest_harmonic_infrared_bands_[cm⁻¹,km/mol]": [[172, 31], [195, 51], [647, 261], [802, 64], [1447, 7]], "atoms_Å": "Sn 0.000 0.000 0.000; C 0.131 1.038 1.826; H 1.109 0.847 2.261; H 0.004 2.100 1.630; H -0.655 0.676 2.485; F -1.726 0.036 -0.794; F 1.153 0.660 -1.358; F 0.423 -1.849 0.115"}}, {"species": "SnF3", "name": "tin trifluoride", "formula": "F3Sn", "spin": "doublet", "⟨S²⟩_in_ωB97M-V": 0.754, "starts_relaxed": {"by the learned potential": 16, "by DFT, until clearly higher": 3}, "in_PBE0-D3(BJ)": {"bonds_to_the_centre": [{"ligand": "F", "count": 3, "distances_Å": {"Sn–F": 1.909}, "bond_order": 0.68, "relaxed_force_constant_N_per_m": 369, "ligand's_intrinsic_charge_e": -0.56}], "angles_degrees": {"F–Sn–F": [106]}, "centre's_charge_e": {"intrinsic": 1.69, "Bader": 2.07}, "centre's_intrinsic_spin_population": 0.69, "dipole_moment_D": 3.1, "highest_filled_level_eV": -8.77, "orbital_gap_eV": 3.22, "zero_point_energy_kJ_per_mol": 14.0, "entropy_at_298_K_J_per_mol_K": 316, "strongest_harmonic_infrared_bands_[cm⁻¹,km/mol]": [[150, 20], [182, 33], [613, 29], [625, 204]], "atoms_Å": "Sn 0.000 0.000 0.000; F -1.341 -0.200 -1.345; F -0.804 1.044 1.382; F 1.346 1.113 -0.772"}}, {"species": "Me", "name": "methyl radical", "formula": "CH3", "smiles": "[CH3]", "spin": "doublet", "⟨S²⟩_in_ωB97M-V": 0.753}], "run_times": ["search over shapes, conformers and spins, with the learned potential OrbMol-v2, 3 runs (4 to 8 atoms): 10 to 26 s each on 4 vCPUs (AMD EPYC).", "PBE0-D3(BJ) relaxations and vibrations, in the DFT code, 3 runs (4 to 8 atoms): 14 to 226 s each on 4 vCPUs (AMD EPYC, Intel Xeon).", "single points in four functionals, with PBE0's charges and bond orders, in the DFT code, 3 runs (4 to 8 atoms): 15 to 84 s each on 4 vCPUs (AMD EPYC).", "PBE0 single points without and with spin–orbit coupling, in the DFT code, 3 runs (4 to 8 atoms): 3 to 27 s each on 4 vCPUs (AMD EPYC).", "CCSD(T) in a triple-zeta basis, and MP2 in a quadruple-zeta one, in the DFT code, 2 runs (4 to 8 atoms): 32 to 49 s each on 8 vCPUs (AMD EPYC).", "CCSD(T) in a triple-zeta basis, and MP2 in a quadruple-zeta one, in the DFT code (4 atoms): 4 s on 4 vCPUs (AMD EPYC).", "PBE0-D3(BJ) single points of the two unrelaxed fragments, in the DFT code (4 atoms): 7 s on 4 vCPUs (AMD EPYC)."]}